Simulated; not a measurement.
{"formula": "HoCoB5O10", "space_group": "P2_1/c", "property": "band gap and magnetic moments under pressure", "method": {"name": "r²SCAN+U (U = 2.3 eV on Co), from cells of slightly less and more volume with the shape and atoms relaxed, at 0 K", "program": "our DFT code", "known_error": "In our tests of r²SCAN on nine mostly stiff crystals without moments, the gap's dE/d ln V was on average 1.0 eV from the measured one and its dE/dP 7 meV per GPa, though a soft crystal's error per GPa can be many times that, and those tests say nothing of a magnet's slopes; none of those tests used our PAW files with 4f in the core."}, "notes": ["The remaining notes are on the crystal's structure and ground state.", "Ho is calculated as trivalent, with its 4f electrons held in the core, so their moment and levels are left out. Its PAW file is pslibrary's, regenerated with an added f projector that was set by agreement with VASP.", "In our tests on oxides, the gap in r²SCAN with a U missed measured ones by 0.5 eV on average, and was about as often too wide as too narrow.", "r²SCAN+U can choose the wrong magnetic order, or give one to a crystal that really has none."], "caution": "Some of these results are doubtful; see the notes after them.", "structure": {"cell": {"a": 8.484, "b": 7.591, "c": 12.187, "beta": 129.92}, "sites": [["Ho", "4e", 0.0589, 0.1843, 0.2418], ["Co", "4e", 0.4684, 0.5967, 0.8692], ["B", "4e", 0.0825, 0.6752, 0.6023], ["B", "4e", 0.151, 0.6024, 0.9893], ["B", "4e", 0.2801, 0.0325, 0.0569], ["B", "4e", 0.3356, 0.5729, 0.252], ["B", "4e", 0.4748, 0.188, 0.9097], ["O", "4e", 0.0245, 0.7322, 0.9764], ["O", "4e", 0.0999, 0.1113, 0.921], ["O", "4e", 0.114, 0.5564, 0.8686], ["O", "4e", 0.1874, 0.7038, 0.2258], ["O", "4e", 0.2295, 0.5281, 0.6481], ["O", "4e", 0.3053, 0.5325, 0.1201], ["O", "4e", 0.31, 0.0932, 0.7988], ["O", "4e", 0.3307, 0.6245, 0.5104], ["O", "4e", 0.4191, 0.1519, 0.4274], ["O", "4e", 0.4589, 0.1478, 0.1416]], "relaxed_in": "r²SCAN+U (U = 2.3 eV on Co)", "starting_structure": "a measured one from the Crystallography Open Database"}, "values": {"gap_slope_with_pressure_meV_per_GPa": null, "gap_slope_with_log_volume_eV": null, "least_direct_gap_slope_with_log_volume_eV": null, "log_moment_slope_with_log_volume": -0.01, "hydrostatic_bulk_modulus_GPa": 162}, "ground_state": {"method": "r²SCAN+U", "program": "our DFT code", "energy_above_hull_meV_per_atom": 2, "band_gap_eV": 3.93, "magnetic_order_without_4f_moments": "ferromagnetic", "kind_of_order_is_decided_in_this_method": false}, "notes_on_the_results": {"notes": ["With 2% less and more volume (steps of 0.02 in ln V), and the shape and atoms relaxed, in the same magnetic order, the pressure changes by +3.39 and −3.07 GPa, which is a bulk modulus of 162 GPa. Each 1% of volume changes a by 0.50%, b by 0.33% and c by 0.44%, and the angles too.", "The r²SCAN+U gap changes by −13 meV when squeezed and by −7 meV when stretched. Those make no single slope. The squeezed side alone gives a dE/d ln V of 0.67 eV and the stretched side −0.35, and neither counts as a result.", "The least direct gap changes by −18 meV when squeezed and by −3 meV when stretched. Those make no single slope. The squeezed side alone gives a dE/d ln V of 0.90 eV and the stretched side −0.14, and neither counts as a result.", "The integral of the spin density's size, which is 0.18 μB per atom, changes by +0.02% when squeezed and by −0.02% when stretched, so d ln m/d ln V is −0.01. The net moment doesn't change.", "The remaining notes are on the crystal's structure and ground state.", "The magnetic order is undecided, since the lowest states are too close to rank with confidence."]}, "run_times": {"this_property": ["Our DFT code, r²SCAN+U relaxation in a fixed cell, 9 runs (68 atoms, 72 k-points, spin-polarised): from 2.7 min (4 steps) to 8.0 min (6 steps) on 16 vCPUs, summing to 41 min.", "Our DFT code, r²SCAN+U single point with band energies, 3 runs (68 atoms, 72 k-points, bands at 51 k-points, spin-polarised): 2.2 to 2.5 min each on 16 vCPUs (Intel Xeon), summing to 7.1 min.", "Together these used 13 vCPU-hours."]}}